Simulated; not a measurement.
{"formula": "CaAu2Si2", "space_group": "P4/nmm", "property": "electric field gradients and quadrupole couplings", "method": {"name": "r²SCAN", "program": "dft", "known_error": "These runs use's own PAW data, which differ from the ground state's."}, "notes": ["The gradients are for atoms at rest. Vzz is the tensor's principal value of largest size. A coupling is the size of eQVzz/h, for the isotope's tabulated quadrupole moment Q (Stone, IAEA, INDC(NDS)-0833, 2021). A site's number counts its element's sites in the structure's order.", "Spin–orbit coupling is left out, which can move the gradients at and beside Au. In our tests it moved some heavy elements' by next to nothing, and Bi's in Bi₂Se₃ by over half."], "caution": "Some of these results are doubtful; see the notes after them.", "values": {"sites": {"Ca": {"Vzz_1e21_V_per_m2": 1.0, "asymmetry": 0.0, "isotope": "43Ca", "quadrupole_coupling_size_MHz": 0.987, "highest_NQR_line_MHz": 0.211}, "Au1": {"Vzz_1e21_V_per_m2": -9.44, "asymmetry": 0.0, "Vzz_axis": "along c", "isotope": "197Au", "quadrupole_coupling_size_MHz": 125, "highest_NQR_line_MHz": 62.4}, "Au2": {"Vzz_1e21_V_per_m2": -9.66, "asymmetry": 0.0, "Vzz_axis": "along c (towards a neighbouring Si)", "isotope": "197Au", "quadrupole_coupling_size_MHz": 128, "highest_NQR_line_MHz": 63.9}, "Si1": {"Vzz_1e21_V_per_m2": -3.07, "asymmetry": 0.0}, "Si2": {"Vzz_1e21_V_per_m2": -0.27, "asymmetry": 0.0}}}, "structure": {"origin_choice": 2, "cell": {"a": 4.26, "c": 10.46}, "sites": [["Ca", "2c", 0.25, 0.25, 0.2462], ["Au", "2a", 0.75, 0.25, 0], ["Au", "2c", 0.25, 0.25, 0.6324], ["Si", "2b", 0.75, 0.25, 0.5], ["Si", "2c", 0.25, 0.25, 0.865]], "relaxed_in": "r²SCAN", "starting_structure": "a calculated one from the Alexandria database"}, "ground_state": {"method": "r²SCAN", "program": "dft", "energy_above_hull_meV_per_atom": 42, "magnetic_order": "none"}, "notes_on_the_results": {"notes": ["By Löwdin's projections in the DFT code, Au1's d orbitals hold 9.58 electrons, and dxy + dx²−y² − (dxz + dyz)/2 − dz² is +0.02, with z along the axis of Vzz; Au2's d orbitals hold 9.49 electrons, and dxy + dx²−y² − (dxz + dyz)/2 − dz² is 0.00, with z along the axis of Vzz. These counts move charge from anions to cations, so they compare only between sites with like neighbours, and to about 0.03 electron. A positive imbalance makes Vzz more positive, but uneven p orbitals, which aren't counted, often outweigh it.", "The gradient at Au1 and Au2 is less sure than the known error says. Those of linear gold(I) were 11 to 38% too small, and those of square-planar gold(III) up to 1.9 mm/s off, most of all where the measured one is near zero.", "At Ca, Si1 and Si2, a coarser mesh of k-points may change the gradient by up to a quarter, or by 0.04 × 10²¹ V/m² where it is small.", "The remaining notes are on the crystal's structure and ground state.", "The crystal lies 42 meV per atom above another structure of this formula, one from the Materials Project in space group I4/mmm."]}, "run_times": {"this_property": ["r²SCAN single point with electric field gradients (10 atoms, 2,250 k-points): 2.4 min on 4 vCPUs (Intel Xeon).", "r²SCAN single point with electric field gradients on a coarser k-mesh as a check (10 atoms, 968 k-points): 22 s on 4 vCPUs (Intel Xeon).", "r²SCAN single point (10 atoms, 486 k-points): 14 s on 4 vCPUs (AMD EPYC).", "Together these used 12 vCPU-minutes."]}}